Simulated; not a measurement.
{"formula": "Ti2RuPdSb2", "space_group": "I-42d", "property": "Bader charges", "method": {"name": "r²SCAN, with Bader's analysis of the density", "program": "our DFT code", "known_error": "In our tests on over 100 crystals, our DFT code's and VASP's mean charges of an element differed by 0.01 e in the median, and by about 0.3 e at most, in perchlorates, where our DFT code's match a calculation with all the electrons."}, "notes": ["A Bader charge is not an oxidation state: in a salt it's usually smaller, and in an alloy it also counts how the atoms share the space.", "Our own script averages the atoms' charges, and gives any maximum of the density on a bond between two like atoms of a non-metal or metalloid to those atoms.", "The values leave out spin–orbit coupling."], "caution": "The crystal's structure or ground state is in some doubt; see the notes after the results.", "values": {"mean_charges_e": {"Ti": 1.44, "Ru": -1.25, "Pd": -1.21, "Sb": -0.21}, "mean_basin_volumes_Å3": {"Ti": 11.3, "Ru": 21.7, "Pd": 21.6, "Sb": 24.9}}, "structure": {"cell": {"a": 6.149, "c": 12.252}, "sites": [["Ti", "8d", 0.239, 0.25, 0.125], ["Ru", "4a", 0, 0, 0], ["Pd", "4b", 0, 0, 0.5], ["Sb", "8d", 0.7522, 0.25, 0.125]], "relaxed_in": "r²SCAN", "starting_structure": "a calculated one from the Open Quantum Materials Database"}, "ground_state": {"method": "r²SCAN", "program": "our DFT code", "energy_above_hull_meV_per_atom": 0, "magnetic_order": "none"}, "notes_on_the_results": {"notes": ["The remaining notes are on the crystal's structure and ground state.", "Without spin–orbit coupling, a narrow gap in r²SCAN of a compound of Sb, Te, Hg or Tl can be too wide as well as too narrow."]}, "run_times": {"this_property": ["Our DFT code, r²SCAN single point with Bader charges (12 atoms, 200 k-points): 32 s on 4 vCPUs (AMD EPYC)."]}}